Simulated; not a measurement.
{"formula": "AlAs", "space_group": "F-43m", "property": "shifts of the vibrations at Γ with pressure", "method": {"name": "harmonic modes at Γ, from force constants by perturbation theory in r²SCAN, in cells with 2% less and more volume, with the shape and atoms relaxed", "program": "The DFT code, with our own scripts for the modes and their slopes", "known_error": "In our tests on 14 insulators without moments, half of 62 measured slopes, all under 10 cm⁻¹ per GPa, were met within 0.4, and nine in ten within 1.1."}, "notes": ["A Grüneisen parameter is −d ln ν/d ln V, and a slope is that times the frequency over the bulk modulus, both at zero pressure and 0 K.", "Polar modes are taken at their transverse frequencies.", "In our tests, two codes' Grüneisen parameters differed by up to 0.15 for lines above 170 cm⁻¹, and mostly by up to 0.4 for those from 90 to 150, and none under 90 was compared.", "The remaining notes are on the crystal's structure and ground state.", "The gap in r²SCAN is typically 20 to 30% too narrow, by our tests."], "structure": {"cell": {"a": 5.678}, "sites": [["Al", "4a", 0, 0, 0], ["As", "4c", 0.25, 0.25, 0.25]], "relaxed_in": "r²SCAN", "starting_structure": "a measured one from the Crystallography Open Database"}, "values": {"highest_mode_slope_cm-1_per_GPa": 5.5, "highest_mode_gruneisen_parameter": 1.17, "least_gruneisen_parameter_of_modes_from_50_cm-1": 1.17, "modes": [{"frequency_cm-1": 358, "symmetry": "T2", "allowed_in": "Raman and infrared", "gruneisen_parameter": 1.17, "slope_cm-1_per_GPa": 5.5, "kinetic_energy_and_motion": "Al 74%, As 26%"}], "bulk_modulus_GPa": 76}, "measured": ["The measured highest Raman-active phonon that isn't an LO mode is 361 cm⁻¹, by Raman scattering, on a film (Lin et al., Solid State Communications, 1998).", "A measured frequency includes anharmonicity, which a harmonic one leaves out, and a mode that the measurement doesn't see can lie higher.", "Measured: bulk modulus 77 GPa (zincblende)."], "ground_state": {"method": "r²SCAN", "program": "dft", "energy_above_hull_meV_per_atom": 0, "magnetic_order": "none"}, "notes_on_the_results": {"notes": ["A separate calculation of its harmonic spectrum, by frozen waves, found no imaginary mode at its own wavevectors."]}, "run_times": {"this_property": ["r²SCAN relaxation in a fixed cell, 3 runs (2 atoms, 9×9×9 k-mesh, 1 step): 3 to 4 s each on 4 vCPUs, summing to 11 s.", "r²SCAN DFPT Γ-point phonons with their ground state, 3 runs (2 atoms, 7×7×7 k-mesh): 5 to 15 s each on 4 vCPUs (AMD EPYC), summing to 25 s.", "Together these used 2.4 vCPU-minutes."]}}